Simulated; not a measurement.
{"formula": "Ba3Al11", "space_group": "Immm", "property": "Bader charges", "method": {"name": "r²SCAN, with Bader's analysis of the density", "program": "our DFT code", "known_error": "In our tests on over 100 crystals, our DFT code's and VASP's mean charges of an element differed by 0.01 e in the median, and by about 0.3 e at most, in perchlorates, where our DFT code's match a calculation with all the electrons."}, "notes": ["Sites are numbered by element in the order of the structure's list, and are given only where an element's atoms differ by 0.05 e or more.", "A Bader charge is not an oxidation state: in a salt it's usually smaller, and in an alloy it also counts how the atoms share the space.", "Our own script averages the atoms' charges, and gives any maximum of the density on a bond between two like atoms of a non-metal or metalloid to those atoms.", "Electrons between the atoms, as in an electride, count as an atom's unless the density has a maximum there."], "structure": {"cell": {"a": 4.631, "b": 10.488, "c": 13.608}, "sites": [["Ba", "2a", 0, 0, 0], ["Ba", "4i", 0, 0, 0.3096], ["Al", "2d", 0.5, 0, 0.5], ["Al", "4h", 0, 0.2111, 0.5], ["Al", "8l", 0, 0.2758, 0.1402], ["Al", "8l", 0, 0.3626, 0.3387]], "relaxed_in": "r²SCAN", "starting_structure": "a calculated one from the Alexandria database"}, "values": {"mean_charges_e": {"Ba": 1.04, "Al": -0.28}, "charges_of_unlike_sites_e": {"Al1": -0.13, "Al2": -0.22, "Al3": -0.3, "Al4": -0.34}, "mean_basin_volumes_Å3": {"Ba": 25.8, "Al": 23.0}}, "ground_state": {"method": "r²SCAN", "program": "our DFT code", "energy_above_hull_meV_per_atom": 127, "magnetic_order": "none"}, "run_times": {"this_property": ["Our DFT code, r²SCAN single point with Bader charges (14 atoms, 288 k-points): 9 s on 16 vCPUs (Intel Xeon)."]}}